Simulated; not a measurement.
{"formula": "Sr8PdPt2", "space_group": "C2/m", "property": "electric field gradients and quadrupole couplings", "method": {"name": "r²SCAN", "program": "our DFT code", "known_error": "These runs use's own PAW data, which differ from the ground state's."}, "notes": ["The gradients are for atoms at rest. Vzz is the tensor's principal value of largest size. A coupling is the size of eQVzz/h, for the isotope's tabulated quadrupole moment Q (Stone, IAEA, INDC(NDS)-0833, 2021). A site's number counts its element's sites in the structure's order.", "Spin–orbit coupling is left out, which can move the gradients at and beside Pt. In our tests it moved some heavy elements' by next to nothing, and Bi's in Bi₂Se₃ by over half.", "We haven't compared a gradient at Pt with measurement, so the known error doesn't cover it."], "caution": "Some of these results are doubtful; see the notes after them.", "structure": {"cell": {"a": 13.132, "b": 9.501, "c": 7.382, "beta": 107.39}, "sites": [["Sr", "4i", 0.1406, 0, 0.7511], ["Sr", "4i", 0.4265, 0, 0.2429], ["Sr", "8j", 0.1488, 0.2058, 0.2643], ["Pd", "2a", 0, 0, 0], ["Pt", "4i", 0.3126, 0, 0.5475]], "relaxed_in": "r²SCAN", "starting_structure": "a calculated one from the Alexandria database"}, "values": {"sites": {"Sr1": {"Vzz_1e21_V_per_m2": -7.2, "asymmetry": 0.0, "isotope": "87Sr", "quadrupole_coupling_size_MHz": 53.1, "highest_NQR_line_MHz": 8.85}, "Sr2": {"Vzz_1e21_V_per_m2": -3.59, "asymmetry": 0.87, "isotope": "87Sr", "quadrupole_coupling_size_MHz": 26.5, "highest_NQR_line_MHz": 4.13}, "Sr3": {"Vzz_1e21_V_per_m2": 4.92, "asymmetry": 0.74, "isotope": "87Sr", "quadrupole_coupling_size_MHz": 36.3, "highest_NQR_line_MHz": 5.77}, "Pd": {"Vzz_1e21_V_per_m2": -4.01, "asymmetry": 0.12, "isotope": "105Pd", "quadrupole_coupling_size_MHz": 64.0, "highest_NQR_line_MHz": 19.1}, "Pt": {"Vzz_1e21_V_per_m2": -6.56, "asymmetry": 0.25, "Vzz_axis": "at 65° to its shortest bond (to Sr)"}}}, "ground_state": {"method": "r²SCAN", "program": "our DFT code", "energy_above_hull_meV_per_atom": 29, "magnetic_order": "none"}, "notes_on_the_results": {"notes": ["By Löwdin's projections in our DFT code, Pt's d orbitals hold 9.22 electrons, and dxy + dx²−y² − (dxz + dyz)/2 − dz² is −0.02, with z along the axis of Vzz. These counts move charge from anions to cations, so they compare only between sites with like neighbours, and to about 0.03 electron. A positive imbalance makes Vzz more positive, but uneven p orbitals, which aren't counted, often outweigh it.", "The gradient at Pd and Pt is what is left of large parts that cancel. In our repeats of gradients over 0.3 × 10²¹ V/m² that passed our other checks, our DFT code's and VASP's sizes differed by over a quarter at 3 of 36 sites of Pd.", "At Sr1, Sr2, Sr3 and Pd, a coarser mesh of k-points may change the gradient by up to a quarter, or by 0.04 × 10²¹ V/m² where it is small.", "Where the asymmetry is near 1, Vzz's sign and axis say little."]}, "run_times": {"this_property": ["Our DFT code, r²SCAN single point with electric field gradients (11 atoms, 432 k-points): 4.1 min on 4 vCPUs (Intel Xeon).", "Our DFT code, r²SCAN single point with electric field gradients on a coarser k-mesh as a check (11 atoms, 196 k-points): 88 s on 4 vCPUs (Intel Xeon).", "Our DFT code, r²SCAN single point (11 atoms, 196 k-points): 19 s on 16 vCPUs (AMD EPYC).", "Together these used 27 vCPU-minutes."]}}